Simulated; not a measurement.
{"formula": "NpSe3", "space_group": "P2_1/m", "property": "Mössbauer parameters", "of": {"nucleus": "237Np"}, "method": {"name": "r²SCAN+rVV10", "program": "dft", "known_error": "In our tests its isomer shifts missed 6 measured ones by 6 mm/s on average, of a range of 92."}, "notes": ["The parameters are for atoms at rest. They are calculated with harder PAW data than usual. Velocities are for the γ ray of 59.54 keV. The coupling is eQVzz, for the ground level's tabulated quadrupole moment Q of +3886 mb (Stone, IAEA, INDC(NDS)-0833, 2021).", "The isomer shift is against NpAl₂, from the density at the nucleus by a straight line that is fitted to the measured shifts of 6 sites. So few sites, of which only one is in a metal, make the known error itself unsure. The one of Np(VI) was missed by 16 mm/s when it was left out of the fit. We haven't compared this nucleus's calculated couplings with measured ones.", "Spin–orbit coupling is left out, which can move the gradients at and beside Np. In our tests it moved some heavy elements' by next to nothing, and Bi's in Bi₂Se₃ by over half.", "The gradients are those of the magnetic state, whose order, uneven filling of the orbitals or slight distortion can give a site a gradient or an asymmetry that the structure's symmetry forbids.", "The remaining notes are on the crystal's structure and ground state.", "A partly filled 5f shell has several states in r²SCAN, and a calculation can end in one that is up to 0.1 eV per atom above the lowest, with another gap and another ranking of the magnetic orders.", "The ground state's moments on neptunium are the spins alone, without the orbital moments that spin–orbit coupling brings. The real moments on neptunium, and their order, may be quite different, or they may vanish.", "r²SCAN puts the filled 5f levels of neptunium too high and the empty ones too low, which can close a gap.", "r²SCAN+rVV10 can give a metal moments that are too large, or that the real one lacks, and can choose the wrong order."], "caution": "The crystal's structure or ground state is in some doubt; see the notes after the results.", "values": {"sites": {"Np": {"isomer_shift_mm_per_s": 5, "quadrupole_coupling_mm_per_s": null}}}, "structure": {"cell": {"a": 5.638, "b": 4.106, "c": 9.44, "beta": 97.5}, "sites": [["Np", "2e", 0.2172, 0.25, 0.3465], ["Se", "2e", 0.0367, 0.25, 0.8285], ["Se", "2e", 0.6248, 0.25, 0.8401], ["Se", "2e", 0.7352, 0.25, 0.4367]], "relaxed_in": "r²SCAN+rVV10", "starting_structure": "a calculated one from the Materials Project"}, "ground_state": {"method": "r²SCAN+rVV10", "program": "dft", "energy_above_hull_meV_per_atom": 14, "magnetic_order": "antiferromagnetic", "kind_of_order_is_decided_in_this_method": false}, "notes_on_the_results": {"notes": ["At Np the calculation gives a quadrupole coupling eQVzz of −19.39 mm/s, from Vzz = −9.91 along b and η = 0.84, with Vzz in 10²¹ V/m².", "No quadrupole coupling is given as a value, since the f shell may be partly filled, and this calculation can't be relied on for which of its orbitals are filled.", "No hyperfine field is given, since at Np it usually comes mostly from the 5f electrons' orbital moment, which needs spin–orbit coupling.", "The remaining notes are on the crystal's structure and ground state.", "The magnetic order is undecided, since the lowest states are too close to rank with confidence.", "The ground state's bands, in r²SCAN+rVV10, touch or overlap only slightly, and that functional can close a real gap.", "Spin–orbit coupling takes the ground state's density of states at the Fermi level from 0.10 to 0.00 per eV per atom."]}, "run_times": {"this_property": ["r²SCAN+rVV10 single point with electric field gradients (16 atoms, 468 k-points, spin-polarised, 800 eV cutoff): 5.9 min on 32 vCPUs (AMD EPYC).", "r²SCAN+rVV10 single point with electric field gradients (16 atoms, 224 k-points, spin-polarised, 800 eV cutoff): 7.3 min on 16 vCPUs (AMD EPYC).", "Together these used 5.1 vCPU-hours."]}}